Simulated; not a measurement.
{"formula": "Sr2NpO2N2", "space_group": "I4/mmm", "property": "Bader charges", "method": {"name": "r²SCAN, with Bader's analysis of the density", "program": "our DFT code", "known_error": "In our tests on over 100 crystals, our DFT code's and VASP's mean charges of an element differed by 0.01 e in the median, and by about 0.3 e at most, in perchlorates, where our DFT code's match a calculation with all the electrons."}, "notes": ["A Bader charge is not an oxidation state: in a salt it's usually smaller, and in an alloy it also counts how the atoms share the space.", "Our own script averages the atoms' charges, and gives any maximum of the density on a bond between two like atoms of a non-metal or metalloid to those atoms.", "The values leave out spin–orbit coupling.", "The remaining notes are on the crystal's structure and ground state.", "A partly filled 5f shell has several states in r²SCAN, and a calculation can end in one that is up to 0.1 eV per atom above the lowest, with another gap and another ranking of the magnetic orders.", "The ground state's moments on neptunium are the spins alone, without the orbital moments that spin–orbit coupling brings. The real moments on neptunium, and their order, may be quite different, or they may vanish.", "r²SCAN puts the filled 5f levels of neptunium too high and the empty ones too low, so the real gap may be much wider than r²SCAN's.", "With spin–orbit coupling a gap in r²SCAN is usually too narrow, so it needn't be nearer the real one than the gap without.", "r²SCAN can choose the wrong magnetic order, or give one to a crystal that really has none."], "values": {"mean_charges_e": {"Sr": 1.58, "Np": 2.43, "O": -1.35, "N": -1.44}, "mean_basin_volumes_Å3": {"Sr": 17.9, "Np": 14.0, "O": 18.1, "N": 13.7}}, "structure": {"cell": {"a": 4.176, "c": 13.008}, "sites": [["Sr", "4e", 0, 0, 0.3533], ["Np", "2a", 0, 0, 0], ["O", "4e", 0, 0, 0.1669], ["N", "4c", 0, 0.5, 0]], "relaxed_in": "r²SCAN", "starting_structure": "a calculated one from the Alexandria database"}, "ground_state": {"method": "r²SCAN", "program": "our DFT code", "energy_above_hull_meV_per_atom": 2, "magnetic_order": "antiferromagnetic"}, "run_times": {"this_property": ["Our DFT code, r²SCAN single point with Bader charges (14 atoms, 200 k-points, spin-polarised): 43 s on 16 vCPUs (Intel Xeon)."]}}